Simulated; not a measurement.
{"formula": "GaS", "space_group": "P6_3/mmc", "property": "an insulator's optical gap, which is its quasiparticle gap less the exciton's binding", "method": {"name": "G₀W₀ with the Wannier–Mott model, starting from the crystal as relaxed in r²SCAN+rVV10", "program": "dft", "as_run": ["Optical gap by G₀W₀, with the Wannier–Mott model in place of the Bethe–Salpeter equation, in the DFT code, from r²SCAN's states on its structure from r²SCAN+rVV10. Spin–orbit coupling, phonons and the ions' screening are left out."], "by_quantity": ["optical gap: G₀W₀ and the Wannier–Mott model, for the lowest exciton, which may be dark or indirect; estimated for the indirect exciton, with the direct one at 3.07 eV, and with the binding by the Wannier–Mott model"], "in_general": "The lowest singlet exciton's binding energy is taken off G₀W₀'s gap from r²SCAN, which copper can make 1 eV too low. Spin–orbit coupling, phonons and the ions' screening are left out. The result missed 45 measured optical gaps above 3 eV by 0.4 eV on average, against HSE06's 0.8. It was 0.3 eV too high in d⁰ and f⁰ oxides under 5 eV, probably partly because our basis is incomplete, and averaged 0.3 too low above 5 eV. The DFT code calculates the quasiparticle levels and solves the equation. Our own scripts extrapolate both in k-points and basis, subtract the binding from the gap, and use the Wannier–Mott formula for an exciton that is too wide.", "caveats": ["No parameter was fitted to measurement, but r²SCAN is G₀W₀'s usual start here because it came nearest to measured gaps in tests, which may have included this crystal."]}, "notes": ["Optical gap by G₀W₀, with the Wannier–Mott model in place of the Bethe–Salpeter equation, in the DFT code, from r²SCAN's states on its structure from r²SCAN+rVV10. Spin–orbit coupling, phonons and the ions' screening are left out."], "values": {"optical_gap_by_G₀W₀_and_the_Wannier–Mott_model_in_eV": "2.7 (estimated for the indirect exciton, with the direct one at 3.07 eV, and with the binding by the Wannier–Mott model)", "energy_of_the_lowest_direct_exciton_by_G₀W₀_and_the_Wannier–Mott_model_in_eV": 3.07, "excess_of_the_least_direct_gap_over_the_band_gap_by_G₀W₀_before_the_exciton_in_eV": 0.37, "binding_energy_of_the_exciton_that_the_optical_gap_counts_in_eV": "0.06 (by the Wannier–Mott model)", "band_gap_by_G₀W₀_before_the_exciton_in_eV": 2.76, "is_found_to_have_a_dark_or_weak_lowest_exciton_with_no_bright_line_within_0.4_eV_(counted_as_no_if_its_brightness_isn't_calculated)": false}, "structure": {"cell": {"a": 3.579, "c": 15.565}, "sites": [["Ga", "4f", "1/3", "2/3", 0.1717], ["S", "4f", "1/3", "2/3", 0.6029]], "relaxed_in": "r²SCAN+rVV10", "starting_structure": "a measured one from the Crystallography Open Database"}, "notes_on_the_results": {"notes": ["Band gap by G₀W₀: 2.76 eV, indirect, from Γ to M. The least direct gap is 3.13 eV, at Γ.", "The bands' curvature at r²SCAN's least direct gap suggests an exciton with a radius of 21 Å, too wide for the equation's k-meshes, so the equation wasn't tried. The Wannier–Mott model stands in, with r²SCAN's masses and an electronic permittivity of 5.86 by perturbation theory. It gives a binding energy of 0.06 eV. The exciton's brightness isn't calculated.", "Optical gap: 2.70 eV, with a numerical error of about 0.07 eV. That is an estimate of the indirect exciton's energy. Only the direct exciton is calculated, which lies at 3.07 eV, and the indirect one is taken to be bound as strongly. Light makes an indirect exciton only with a phonon, so absorption begins weakly."], "on_the_method": {"caveats": ["The bands' curvature at r²SCAN's least direct gap suggests an exciton with a radius of 21 Å, too wide for the equation's k-meshes, so the equation wasn't tried. The Wannier–Mott model stands in, with r²SCAN's masses and an electronic permittivity of 5.86 by perturbation theory. It gives a binding energy of 0.06 eV.", "Optical gap: 2.70 eV, with a numerical error of about 0.07 eV. That is an estimate of the indirect exciton's energy."], "uncertainty_of_the_calculation": {"optical gap": "0.07 eV"}}}, "run_times": {"this_calculation": ["G₀W₀@r²SCAN quasiparticle energies with their ground state, 5 runs (8 atoms): from 24 s (16 k-points, 430 bands, 100 eV screening cutoff) to 7.7 min (12 k-points, 885 bands, 165 eV screening cutoff) on 4 vCPUs (Intel Xeon), summing to 13 min.", "G₀W₀@r²SCAN quasiparticle energies with their ground state (8 atoms, 12 k-points, 1,698 bands, 260 eV screening cutoff): 26 min on 16 vCPUs (Intel Xeon).", "r²SCAN+rVV10 single point with band energies (8 atoms, 98 k-points, bands at 10 k-points): 5 s on 4 vCPUs (Intel Xeon).", "r²SCAN single point, 2 runs (8 atoms): 4 s (98 k-points) and 5 s (363 k-points) on 4 vCPUs (Intel Xeon).", "r²SCAN single point with band energies, 3 runs (8 atoms): from 4 s (98 k-points, bands at 8 k-points) to 9 s (363 k-points, bands at 53 k-points) on 4 vCPUs (Intel Xeon), summing to 19 s.", "r²SCAN DFPT permittivity and Born charges with their ground state (8 atoms, 162 k-points, 200-point k-mesh for the field's response in a reduced basis, 1,024-point k-mesh for the sum of the electric susceptibility): 53 s on 16 vCPUs (Intel Xeon).", "Together these used 8.0 vCPU-hours."]}}